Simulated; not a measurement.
{"formula": "Ag6Cu3F14", "space_group": "P1", "property": "Bader charges", "method": {"name": "r²SCAN+U (U = 3 eV on Cu), with Bader's analysis of the density", "program": "our DFT code", "known_error": "In our tests on over 100 crystals, our DFT code's and VASP's mean charges of an element differed by 0.01 e in the median, and by about 0.3 e at most, in perchlorates, where our DFT code's match a calculation with all the electrons."}, "notes": ["Sites are numbered by element in the order of the structure's list, and are given only where an element's atoms differ by 0.05 e or more.", "A Bader charge is not an oxidation state: in a salt it's usually smaller, and in an alloy it also counts how the atoms share the space.", "Our own script averages the atoms' charges, and gives any maximum of the density on a bond between two like atoms of a non-metal or metalloid to those atoms.", "The remaining notes are on the crystal's structure and ground state.", "r²SCAN+U can choose the wrong magnetic order, or give one to a crystal that really has none.", "With a U, an order of the d orbitals can distort a crystal far more than it really does."], "caution": "Some of these results are doubtful; see the notes after them.", "values": {"mean_charges_e": null}, "structure": {"cell": {"a": 5.38, "b": 7.723, "c": 8.264, "alpha": 65.7, "beta": 89.7, "gamma": 88.37}, "sites": [["Ag", "1a", 0, 0, 0], ["Ag", "1a", 0.006, 0.4601, 0.5929], ["Ag", "1a", 0.018, 0.058, 0.4406], ["Ag", "1a", 0.4003, 0.2378, 0.0256], ["Ag", "1a", 0.5185, 0.5019, 0.2601], ["Ag", "1a", 0.5567, 0.6542, 0.769], ["Cu", "1a", 0.0205, 0.5868, 0.0282], ["Cu", "1a", 0.5469, 0.0926, 0.7011], ["Cu", "1a", 0.5574, 0.8384, 0.37], ["F", "1a", 0.1641, 0.5124, 0.854], ["F", "1a", 0.209, 0.3319, 0.2676], ["F", "1a", 0.2227, 0.1903, 0.7234], ["F", "1a", 0.2607, 0.9421, 0.2433], ["F", "1a", 0.3139, 0.7165, 0.0346], ["F", "1a", 0.4007, 0.9552, 0.5801], ["F", "1a", 0.4137, 0.6021, 0.5047], ["F", "1a", 0.6958, 0.2317, 0.8151], ["F", "1a", 0.7251, 0.0587, 0.2257], ["F", "1a", 0.7363, 0.2909, 0.466], ["F", "1a", 0.7399, 0.4511, 0.0242], ["F", "1a", 0.8165, 0.9047, 0.7806], ["F", "1a", 0.8498, 0.6765, 0.1883], ["F", "1a", 0.8576, 0.7534, 0.5114]], "relaxed_in": "r²SCAN+U (U = 3 eV on Cu)", "starting_structure": "a calculated one from the Alexandria database"}, "ground_state": {"method": "r²SCAN+U", "program": "our DFT code", "energy_above_hull_meV_per_atom": 47, "magnetic_order": "ferromagnetic", "kind_of_order_is_decided_in_this_method": false}, "notes_on_the_results": {"notes": ["A run for this analysis departs from the ground state's: a moment differs by 0.48 μB. So one of the two isn't converged, or they are in different states. For that reason its figures, which follow, don't count as the crystal's values.", "Bader charges, in e, as each element's mean: Ag +0.96, Cu +1.39 and F −0.71.", "Where an element's atoms differ, their charges by site are: Ag1 +0.86, Ag2 +1.02, Ag3 +1.02, Ag4 +0.83, Ag5 +1.17, Ag6 +0.89, F1 −0.71, F2 −0.69, F3 −0.71, F4 −0.72, F5 −0.70, F6 −0.72, F7 −0.73, F8 −0.72, F9 −0.71, F10 −0.70, F11 −0.72, F12 −0.74, F13 −0.70 and F14 −0.69.", "The atoms' regions have mean volumes, in Å³, of: Ag 17.1, Cu 9.8 and F 12.9.", "The remaining notes are on the crystal's structure and ground state.", "The crystal's relaxation began in space group P3 with 23 atoms in the primitive cell, and didn't keep that symmetry.", "The magnetic order is undecided, since the lowest states are too close to rank with confidence.", "The crystal comes out as a metal with its U, which suits insulators: a U favours moments, and an order of charges or orbitals that would open a gap can be missed."]}, "run_times": {"this_property": ["Our DFT code, r²SCAN+U single point with Bader charges (23 atoms, 324 k-points, spin-polarised): 5.0 min on 16 vCPUs (AMD EPYC)."]}}